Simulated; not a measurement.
{"formula": "Cs2CuCl4", "space_group": "Pnma", "property": "sound speeds, the Debye temperature, and rough estimates of the thermal conductivity", "method": {"name": "Christoffel's equation for sound, starting from the crystal as relaxed in PBEsol", "program": "dft", "in_general": "The elastic constants, from strained cells in the ground state's own method, give the speeds and the Debye temperature. Cahill's model gives the conductivity of a glass, and Slack's formula a rough one for the crystal, with no scattering calculated and the anharmonicity guessed from Poisson's ratio. In our test on 51 measured crystals, with r²SCAN's elastic constants, Slack's was typically off by a factor of 2.6, either way. The ground state's own program gives the stresses. Our own scripts fit the elastic constants to them, and apply the published formulas."}, "structure": {"cell": {"a": 9.739, "b": 7.528, "c": 12.121}, "sites": [["Cs", "4c", 0.0138, 0.25, 0.1717], ["Cs", "4c", 0.1337, 0.25, 0.603], ["Cu", "4c", 0.2303, 0.25, 0.9165], ["Cl", "4c", 0.0063, 0.25, 0.8753], ["Cl", "4c", 0.3506, 0.25, 0.0736], ["Cl", "8d", 0.2142, 0.0191, 0.359]], "relaxed_in": "PBEsol", "starting_structure": "a measured one from the Crystallography Open Database"}, "values": {"longitudinal_sound_speed_of_a_polycrystal_in_km/s": null, "shear_sound_speed_of_a_polycrystal_in_km/s": null, "Debye_mean_of_the_sound_speeds_in_km/s": null, "highest_sound_speed_in_any_direction_in_km/s": null, "lowest_sound_speed_in_any_direction_in_km/s": null, "acoustic_impedance_of_a_polycrystal_in_MRayl": null, "Debye_temperature_from_the_elastic_constants_in_K": null, "least_lattice_thermal_conductivity_at_300_K_by_Cahill's_model_in_W/(m_K)": null, "lattice_thermal_conductivity_at_300_K_by_Slack's_formula_in_W/(m_K)": null}, "notes_on_the_results": {"notes": ["Sound, from the elastic constants by the DFT code's PBEsol: there are no speeds to give.", "Elastic constants in GPa (atoms relaxed under strains of about 1%, x along a and y in the plane of a and b, averaged over magnetic domains): C₁₁ = 19.8, C₁₂ = 6.7, C₁₃ = 11.4, C₂₂ = 22.8, C₂₃ = 8.5, C₃₃ = 22.2, C₄₄ = −0.1, C₅₅ = 5.3, C₆₆ = 2.4.", "No moduli are given, since the strain ε₄ costs too little to tell whether the crystal is mechanically stable."]}, "run_times": {"this_calculation": ["PBEsol relaxation in a fixed cell for the elastic constants, 9 runs (56 atoms, 36 k-points, spin-polarised): from 94 s (4 steps) to 16 min (6 steps) on 16 vCPUs, summing to 47 min.", "PBEsol single point for the elastic constants (56 atoms, 36 k-points, spin-polarised): 53 s on 16 vCPUs (Intel Xeon).", "Together these used 13 vCPU-hours."]}}